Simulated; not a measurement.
{"formula": "SnSeS", "space_group": "P3m1", "property": "Raman spectrum", "method": {"name": "harmonic modes at Γ, from force constants by displacements in r²SCAN+rVV10, and Born charges and Raman tensors by perturbation theory in r²SCAN, with Placzek's formula for a powder's areas at 532 nm and 300 K, off resonance", "program": "The DFT code, with our own scripts for the modes, their symmetries and their areas", "known_error": "In our tests on 40 insulators, half of 110 measured Raman lines were met within 1.4%, and nine in ten within 7%; the line of largest area was the one that is measured strongest in 8 of 10 crystals (whose spectra we took from memory), and no efficiency was set against a measured one."}, "notes": ["Strongest means of largest area. Widths aren't calculated, and a narrow line may stand taller.", "Only a few kinds of bond are examined in naming a mode's motion, so it may also stretch others.", "Stability away from Γ wasn't calculated.", "The values leave out spin–orbit coupling.", "The remaining notes are on the crystal's structure and ground state.", "The gap in r²SCAN+rVV10 is typically 20 to 30% too narrow, by our tests.", "With spin–orbit coupling a gap in r²SCAN+rVV10 is usually too narrow, so it needn't be nearer the real one than the gap without."], "caution": "Some of these results are doubtful; see the notes after them.", "structure": {"cell": {"a": 3.744, "c": 6.097}, "sites": [["Sn", "1a", 0, 0, 0], ["Se", "1b", "1/3", "2/3", 0.2611], ["S", "1c", "2/3", "1/3", 0.7624]], "relaxed_in": "r²SCAN+rVV10", "starting_structure": "a calculated one from the Materials Project"}, "values": {"lines_allowed_by_symmetry": 4, "strongest_line_cm-1": 228, "strongest_line_percent_of_area": 80, "strongest_line_efficiency_1e-9_per_cm_per_sr": 9500, "total_efficiency_1e-9_per_cm_per_sr": 12000, "lines": [{"frequency_cm-1": 145, "symmetry": "E", "area_percent_of_strongest": 2, "kinetic_energy_and_motion": "Se 66%, Sn 27%; stretches Sn–Se"}, {"frequency_cm-1": 193, "symmetry": "E", "area_percent_of_strongest": "<1", "kinetic_energy_and_motion": "S 79%, Sn 21%; stretches Sn–S"}, {"frequency_cm-1": 228, "symmetry": "A1", "area_percent_of_strongest": 100, "kinetic_energy_and_motion": "Se 65%, Sn 21%; stretches Sn–Se"}, {"frequency_cm-1": 318, "symmetry": "A1", "area_percent_of_strongest": 22, "kinetic_energy_and_motion": "S 72%, Sn 27%; stretches Sn–S"}], "optical_modes_by_where_symmetry_allows_them": {"Raman and infrared": "2A1 + 2E"}, "mean_electronic_permittivity": 7.9}, "ground_state": {"method": "r²SCAN+rVV10", "program": "dft", "energy_above_hull_meV_per_atom": 14, "magnetic_order": "none"}, "notes_on_the_results": {"notes": ["In the vibration at 228 cm⁻¹, with the largest move of an atom taken as 0.1 Å, the first-order changes of length include +0.09 Å for Sn–Se (2.68 Å long).", "With a least direct gap of only 1.74 eV in r²SCAN+rVV10, the Raman strengths are rough, and in our test a gap of 1.2 eV gave ZnO the wrong strongest line. They grow fast as a gap narrows, so any error in the gap shows in them, and a laser of 2.33 eV that is near the real gap, or above it, gives other strengths, by resonance.", "Polar modes are given at their transverse frequencies, with only the Raman area that is scattered within about 15 cm⁻¹ of those. Their longitudinal and oblique waves scatter at other frequencies, up to 329 cm⁻¹, and are left out of the lines, the total and the shares.", "The remaining notes are on the crystal's structure and ground state.", "Another structure of this formula, one from OQMD in space group Pmn2_1, lies 9 meV per atom below the crystal."]}, "run_times": {"this_property": ["r²SCAN+rVV10 finite-difference Γ-point phonons with their ground state (3 atoms, 243 k-points): 25 s on 4 vCPUs (AMD EPYC).", "r²SCAN DFPT permittivity and Born charges with their ground state (3 atoms, 243 k-points, further k-points of its own for the field's response): 26 s on 4 vCPUs (Intel Xeon).", "r²SCAN DFPT Raman tensors and χ⁽²⁾ with their ground state (3 atoms, 144 k-points, 1,352-point k-mesh for the density and further k-points of its own for the field's response): 60 s on 16 vCPUs (Intel Xeon).", "Together these used 19 vCPU-minutes."]}}